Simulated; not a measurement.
{"formula": "YbPdF4", "space_group": "I4/mcm", "property": "effective masses", "method": {"name": "r²SCAN without spin–orbit coupling or phonons, as the bare bands' conductivity masses, averaged over each edge's carriers at 300 K", "program": "The DFT code and BoltzTraP2 26.3.1", "known_error": "Our tests don't cover masses that fail their checks, or that are from a gap under 0.1 eV."}, "notes": ["Carrier masses, by BoltzTraP2 on the DFT code's bands in r²SCAN without spin–orbit coupling, whose gap is 0.08 eV. They are averaged over the carriers in all of a band edge's valleys at 300 K, with one relaxation time. The figures in these notes are only a guide, and aren't given as values.", "Values are capped at 50 mₑ. A heavier mass is only rough, and the interpolation's noise can make it far too light.", "The remaining notes are on the crystal's structure and ground state.", "r²SCAN binds trivalent Yb too weakly, by about 0.6 eV for each Yb atom beyond its usual error, and divalent YbCl₂ by 0.4, in our tests against measurement. It also puts Yb's filled 4f levels too high, which narrows the gap of a compound of divalent Yb or closes it.", "Beside the open 4f shell of trivalent Ce, Eu or Yb, the gap in r²SCAN usually opens at the 4f levels, and was 4 to 8 times too narrow in our tests on five oxides.", "r²SCAN can choose the wrong magnetic order, or give one to a crystal that really has none."], "caution": "Some of these results are doubtful; see the notes after them.", "values": {"electron_mass_mₑ": null, "hole_mass_mₑ": null}, "structure": {"cell": {"a": 5.32, "c": 11.564}, "sites": [["Yb", "4a", 0, 0, 0.25], ["Pd", "4d", 0, 0.5, 0], ["F", "16l", 0.1891, 0.6891, 0.147]], "relaxed_in": "r²SCAN", "starting_structure": "a calculated one from the Open Quantum Materials Database"}, "ground_state": {"method": "r²SCAN", "program": "dft", "energy_above_hull_meV_per_atom": 132, "magnetic_order": "antiferromagnetic", "kind_of_order_is_decided_in_this_method": false}, "notes_on_the_results": {"notes": ["Electrons: 390 mₑ in the ab plane and 1500 along c, with a harmonic mean of 520. Their density-of-states mass, with all bands and valleys, is 47.8 mₑ. Two bands of one spin meet at the edge, to within 5 meV.", "Holes: 180 mₑ in the ab plane and 17000 along c, with a harmonic mean of 260. Their density-of-states mass, with all bands and valleys, is 40.3 mₑ. Two bands of one spin meet at the edge, to within 5 meV.", "The magnetic cell is twice as large as the crystal's primitive cell. That folds the bands, so the next band can be the same one, brought from another wavevector.", "With a gap under 0.1 eV the masses are unsure, since a slight error in the levels could close it, or change a light mass greatly.", "The remaining notes are on the crystal's structure and ground state.", "The magnetic order is undecided, since the lowest states are too close to rank with confidence.", "The ground state's band edges weren't searched for again with spin–orbit coupling, so its gap with that may be too wide."]}, "run_times": {"this_property": ["r²SCAN single point with band energies, 4 runs (24 atoms, 300 k-points, spin-polarised): from 36 s (bands at 24 k-points) to 4.4 min (bands at 320 k-points) on 16 vCPUs, summing to 9.6 min.", "BoltzTraP2, band interpolation and Boltzmann transport (24 atoms, 8 bands, 30 irreducible k-points): 3 s on 4 vCPUs (AMD EPYC).", "Together these used 2.6 vCPU-hours."]}}